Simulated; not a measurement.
{"formula": "Sn2Se3", "space_group": "R-3c", "property": "plasma frequency and Fermi velocity", "method": {"name": "r²SCAN+rVV10", "program": "The DFT code and BoltzTraP2 26.3.1", "known_error": "In our tests on 28 metals, its plasma frequencies missed the measured ones by 13% in the median and were mostly too high, most of all in the magnets Fe and FeSn, at 1.7 and 2.6 times the measured."}, "notes": ["BoltzTraP2 interpolated the bands from 1652 irreducible k-points. The sums over the Fermi surface are at 300 K, without spin–orbit coupling. The plasma frequency is Drude's, unscreened. All electrons are taken to have one mean free path λ, which isn't calculated. Correlations that make electrons heavier are left out."], "caution": "The crystal's structure or ground state is in some doubt; see the notes after the results.", "values": {"plasma_frequency_eV": 2.52, "rms_fermi_velocity_1e5_m_per_s": 3.49, "resistivity_times_mean_free_path_1e-16_ohm_m2": 30.3, "lowest_plasma_frequency_eV": 2.2, "highest_plasma_frequency_eV": 3.08, "resistivity_times_mean_free_path_along_best_axis_1e-16_ohm_m2": 23.0, "resistivity_times_mean_free_path_along_worst_axis_1e-16_ohm_m2": 36.0}, "structure": {"cell": {"a": 6.951, "c": 19.609}, "sites": [["Sn", "12c", 0, 0, 0.1558], ["Se", "18e", 0.3177, 0, 0.25]], "relaxed_in": "r²SCAN+rVV10", "starting_structure": "a calculated one from the Alexandria database"}, "ground_state": {"method": "r²SCAN+rVV10", "program": "dft", "energy_above_hull_meV_per_atom": 130, "magnetic_order": "none"}, "notes_on_the_results": {"notes": ["The plasma frequency is 2.20 eV in the ab plane and 3.08 along c, with a root mean square of 2.52. On their own k-mesh, these sums have 0.55 states per eV and atom at the Fermi level.", "The resistivity times λ is 36.0 × 10⁻¹⁶ Ω m² in the ab plane and 23.0 along c, with a harmonic mean of 30.3.", "The remaining notes are on the crystal's structure and ground state.", "Another structure of this formula, one built by analogy with a form of Sn₂S₃, in space group Pnma, lies 125 meV per atom below the crystal."]}, "run_times": {"this_property": ["r²SCAN+rVV10 single point with band energies, 9 runs (10 atoms, 196 k-points): from 9 s (bands at 40 k-points) to 60 s (bands at 1,652 k-points) on 16 vCPUs (AMD EPYC), summing to 3.8 min.", "BoltzTraP2, band interpolation and Boltzmann transport, 5 runs (10 atoms, 4 bands): from 4 s (40 irreducible k-points) to 22 s (1,652 irreducible k-points) on 4 vCPUs (AMD EPYC), summing to 40 s.", "Together these used 63 vCPU-minutes."]}}